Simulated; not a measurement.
{"formula": "SrCa2Cu2", "space_group": "P4/mbm", "property": "Bader charges", "method": {"name": "r²SCAN, with Bader's analysis of the density", "program": "our DFT code", "known_error": "In our tests on over 100 crystals, our DFT code's and VASP's mean charges of an element differed by 0.01 e in the median, and by about 0.3 e at most, in perchlorates, where our DFT code's match a calculation with all the electrons."}, "notes": ["A Bader charge is not an oxidation state: in a salt it's usually smaller, and in an alloy it also counts how the atoms share the space.", "Our own script averages the atoms' charges, and gives any maximum of the density on a bond between two like atoms of a non-metal or metalloid to those atoms.", "Electrons between the atoms, as in an electride, count as an atom's unless the density has a maximum there."], "caution": "The crystal's structure or ground state is in some doubt; see the notes after the results.", "structure": {"cell": {"a": 7.907, "c": 4.474}, "sites": [["Sr", "2a", 0, 0, 0], ["Ca", "4h", 0.1621, 0.6621, 0.5], ["Cu", "4g", 0.3919, 0.8919, 0]], "relaxed_in": "r²SCAN", "starting_structure": "a calculated one from the Alexandria database"}, "values": {"mean_charges_e": {"Sr": 0.67, "Ca": 1.23, "Cu": -1.57}, "mean_basin_volumes_Å3": {"Sr": 31.0, "Ca": 18.0, "Cu": 36.5}}, "ground_state": {"method": "r²SCAN", "program": "our DFT code", "energy_above_hull_meV_per_atom": 85, "magnetic_order": "none"}, "notes_on_the_results": {"notes": ["The remaining notes are on the crystal's structure and ground state.", "Another structure of this formula, one from Alexandria in space group Cmc2_1, lies 65 meV per atom below the crystal."]}, "run_times": {"this_property": ["Our DFT code, r²SCAN single point with Bader charges (10 atoms, 350 k-points): 14 s on 4 vCPUs (AMD EPYC)."]}}